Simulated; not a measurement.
{"formula": "SrAg2SnSe2S2", "space_group": "C2", "property": "electronic permittivity and Born charges", "method": {"name": "HSE06 perturbation theory, with the ions held, on the structure from r²SCAN+rVV10", "program": "dft", "known_error": "In our tests of HSE06 on 19 crystals without moments, the electronic permittivity was typically 2% from the measured one, and at worst 35% too low."}, "notes": ["The indices and the reflectance, at normal incidence, hold well below the gap and above the vibrations, and the polarisability is by Clausius and Mossotti's relation. A single permittivity is a mean over directions, and the single index and the reflectance follow from the mean electronic permittivity. The principal indices are listed lowest first, and the birefringence is their spread.", "Tensors have x along a and y in the plane of a and b, and a Born tensor is that of the atom at its site's listed position, with a row for each direction of the field.", "The structure's stability wasn't tested in HSE06.", "The values leave out spin–orbit coupling.", "The remaining notes are on the crystal's structure and ground state.", "r²SCAN+rVV10 puts Cu's and Ag's filled d levels too high, so such a compound's gap is typically 0.6 to 1.1 eV too narrow, and can close."], "caution": "Some of these results are doubtful; see the notes after them.", "values": {"electronic_permittivity": 6.46, "refractive_index": 2.54, "principal_refractive_indices": [2.37, 2.577, 2.67], "birefringence": 0.299, "reflectance_below_the_gap": 0.19, "electronic_polarisability_Å3_per_formula_unit": 30.8, "electronic_permittivity_tensor": [[5.96, 0, -0.48], [0, 7.13, 0], [-0.48, 0, 6.3]], "born_charges_e": [{"site": "Ag", "mean": 1.11, "tensor": [[0.96, 0.15, -0.37], [-0.04, 1.38, -0.09], [-0.4, -0.19, 0.98]]}, {"site": "Sr", "mean": 2.75, "tensor": [[2.97, 0, 0.05], [0, 2.46, 0], [0.08, 0, 2.83]]}, {"site": "Sn", "mean": 3.06, "tensor": [[2.88, 0, 0.26], [0, 3.26, 0], [0.23, 0, 3.03]]}, {"site": "Se", "mean": -1.91, "tensor": [[-1.62, -0.3, 0.07], [-0.35, -2.03, 0.31], [0.08, 0.12, -2.08]]}, {"site": "S", "mean": -2.1, "tensor": [[-2.27, -0.22, 0.15], [-0.46, -2.21, 0.34], [0.17, 0.22, -1.83]]}]}, "structure": {"cell": {"a": 10.641, "b": 7.027, "c": 7.218, "beta": 132.26}, "sites": [["Ag", "4c", 0.1878, 0, 0.6705], ["Sr", "2a", 0, -0.0101, 0], ["Sn", "2b", 0, 0.5036, 0.5], ["Se", "4c", 0.1782, 0.2902, 0.8809], ["S", "4c", 0.1791, 0.6978, 0.485]], "relaxed_in": "r²SCAN+rVV10", "starting_structure": "a calculated one from the Open Quantum Materials Database"}, "ground_state": {"method": "r²SCAN+rVV10", "program": "dft", "energy_above_hull_meV_per_atom": 25, "magnetic_order": "none"}, "notes_on_the_results": {"notes": ["Those differ slightly, which adds to the error of any difference between the runs, and can by itself fail a check.", "The field's first k-mesh was too coarse, so HSE06's response is from a finer one.", "Where the gap without exact exchange is narrow or closed, as it is here, HSE06's electronic permittivity can be far off."]}, "run_times": {"this_property": ["HSE06 single point (8 atoms, 36 k-points): 20 s on 16 vCPUs (AMD EPYC).", "HSE06 DFPT permittivity and Born charges with their ground state (8 atoms, 36 k-points): 15 min on 16 vCPUs (AMD EPYC).", "r²SCAN DFPT permittivity and Born charges with their ground state (8 atoms, 36 k-points): 41 s on 16 vCPUs (AMD EPYC).", "r²SCAN DFPT permittivity and Born charges with their ground state (8 atoms, 108 k-points, further k-points of its own for the field's response): 50 s on 16 vCPUs (AMD EPYC).", "HSE06 DFPT permittivity and Born charges with their ground state (8 atoms, 180 k-points, further k-points of its own for the field's response): 3.1 min on 32 vCPUs (AMD EPYC).", "Together these used 6.1 vCPU-hours."]}}